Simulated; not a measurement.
{"formula": "Ca3MgRh8", "space_group": "R3m", "property": "plasma frequency and Fermi velocity", "method": {"name": "r²SCAN", "program": "The DFT code and BoltzTraP2 26.3.1", "known_error": "In our tests on 28 metals, its plasma frequencies missed the measured ones by 13% in the median and were mostly too high, most of all in the magnets Fe and FeSn, at 1.7 and 2.6 times the measured."}, "notes": ["BoltzTraP2 interpolated the bands from 728 irreducible k-points. The sums over the Fermi surface are at 300 K, without spin–orbit coupling. The plasma frequency is Drude's, unscreened. All electrons are taken to have one mean free path λ, which isn't calculated. Correlations that make electrons heavier are left out."], "caution": "The crystal's structure or ground state is in some doubt; see the notes after the results.", "values": {"plasma_frequency_eV": 4.35, "rms_fermi_velocity_1e5_m_per_s": 3.35, "resistivity_times_mean_free_path_1e-16_ohm_m2": 10.0, "lowest_plasma_frequency_eV": 4.15, "highest_plasma_frequency_eV": 4.44, "resistivity_times_mean_free_path_along_best_axis_1e-16_ohm_m2": 9.63, "resistivity_times_mean_free_path_along_worst_axis_1e-16_ohm_m2": 10.9}, "structure": {"cell": {"a": 5.264, "c": 25.736}, "sites": [["Ca", "3a", 0, 0, 0], ["Ca", "3a", 0, 0, 0.1263], ["Ca", "3a", 0, 0, 0.5026], ["Mg", "3a", 0, 0, 0.6266], ["Rh", "3a", 0, 0, 0.3135], ["Rh", "3a", 0, 0, 0.8136], ["Rh", "9b", 0.1656, 0.8344, 0.8986], ["Rh", "9b", 0.1681, 0.8319, 0.3953]], "relaxed_in": "r²SCAN", "starting_structure": "a calculated one from the Alexandria database"}, "ground_state": {"method": "r²SCAN", "program": "dft", "energy_above_hull_meV_per_atom": 30, "magnetic_order": "none", "kind_of_order_is_decided_in_this_method": false}, "notes_on_the_results": {"notes": ["The plasma frequency is 4.44 eV in the ab plane and 4.15 along c, with a root mean square of 4.35. On their own k-mesh, these sums have 1.11 states per eV and atom at the Fermi level.", "The resistivity times λ is 9.63 × 10⁻¹⁶ Ω m² in the ab plane and 10.9 along c, with a harmonic mean of 10.0.", "The remaining notes are on the crystal's structure and ground state.", "The magnetic order is undecided, since the lowest states are too close to rank with confidence."]}, "run_times": {"this_property": ["r²SCAN single point with band energies (12 atoms, 256 k-points, bands at 48 k-points): 34 s on 4 vCPUs (AMD EPYC).", "r²SCAN single point with band energies, 6 runs (12 atoms, 256 k-points): from 19 s (bands at 132 k-points) to 54 s (bands at 320 k-points) on 16 vCPUs, summing to 3.5 min.", "BoltzTraP2, band interpolation and Boltzmann transport, 4 runs (12 atoms, 17 bands): from 6 s (48 irreducible k-points) to 12 s (728 irreducible k-points) on 4 vCPUs (Intel Xeon), summing to 36 s.", "Together these used 61 vCPU-minutes."]}}